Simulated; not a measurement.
{"formula": "Y5TeSe5", "space_group": "C2/m", "property": "optical response and colour of a metal", "method": {"name": "r²SCAN+rVV10", "program": "dft", "known_error": "In our tests on 21 metals, its reflectance near 633 nm missed the measured one by 4 percentage points in the median, but by 19 to 28 in copper, TiN and AuAl₂, and in an earlier test by 38 in VN."}, "notes": ["The spectrum is that of independent particles, without local fields or spin–orbit coupling. The free electrons' damping isn't calculated, but taken as 0.1 eV. The transitions between bands are smeared by 0.1 eV, and their lifetimes, which would smooth peaks and dips, are left out.", "A reflectance is a flat surface's at normal incidence, and the colour is that of its mirror reflection in daylight. They and ε are means over polarisations. The film is free-standing and has that mean ε, and the sunlight is AM1.5G. The sphere is far smaller than the wavelength, and a value for a range is a mean over photon energy. The dip is the lowest clear local minimum from 390 to 750 nm, and its place is only rough.", "The lowest plasmon is taken as the first energy at which ε₁ rises through zero with an ε₂ under 2, or under 5 if that zero is sharp. The strongest peak of energy loss can lie far higher."], "structure": {"cell": {"a": 12.906, "b": 5.816, "c": 8.198, "beta": 108.13}, "sites": [["Y", "2a", 0, 0, 0], ["Y", "4i", 0.3308, 0, 0.6521], ["Y", "4i", 0.3338, 0, 0.182], ["Te", "2b", 0, 0.5, 0], ["Se", "2d", 0, 0.5, 0.5], ["Se", "4i", 0.1613, 0, 0.3346], ["Se", "4i", 0.1711, 0, 0.8378]], "relaxed_in": "r²SCAN+rVV10", "starting_structure": "a calculated one from the Alexandria database"}, "values": {"unscreened_plasma_energy_of_free_electrons_eV": 4.03, "least_unscreened_plasma_energy_over_polarisations_eV": 3.2, "polarisation_of_plasmon_and_onset": "in the direction in which the crystal conducts best", "lowest_plasmon_eV": 1.83, "interband_onset_eV": null, "width_of_clear_window_above_plasmon_eV": 0.05, "reflectance_percent": {"450 nm": 16, "550 nm": 8, "633 nm": 11, "650 nm": 14}, "permittivity_at_633_nm": {"ε1": 0.72, "ε2": 1.6}, "dip_in_reflectance": {"wavelength_nm": 580, "reflectance_percent": 7}, "interband_ε2": {"0.5 eV": 12, "0.75 eV": 18, "1 eV": 5.8, "1.25 eV": 3.5, "1.5 eV": 2.2, "2 eV": 1.3, "3 eV": 1.5, "5 eV": 7.7}, "colour_CIELAB": {"L*": 35, "a*": 11, "b*": -18, "C*": 21}, "sunlight_absorbed_by_an_opaque_piece_percent": 56, "daylight_through_a_10_nm_film_percent": 86, "width_of_hyperbolic_range_eV": 0.0, "absorption_of_a_small_sphere_in_water_um2_per_um3": {"400 to 700 nm": 9.7, "700 to 1350 nm": 30}, "mean_interband_ε2_from_800_to_2500_nm": 8.4}, "ground_state": {"method": "r²SCAN+rVV10", "program": "dft", "energy_above_hull_meV_per_atom": 59, "magnetic_order": "none"}, "notes_on_the_results": {"notes": ["The free electrons' plasma energy is 4.03 eV (4.5 along b, 4.2 at 29° from c and 3.2 at 11° from a). The plasmon is given for light polarised in the direction in which the crystal conducts best. With the transitions between bands, the lowest plasmon lies at 1.83 eV, where that polarisation's ε₁ rises through zero and ε₂, with the free electrons' part, is 1.3.", "Up to 8 eV, the mean ε₂ of the transitions between bands has local peaks of 20 at 0.7 eV and 7.7 at 5.9 eV. For light polarised in the direction in which the crystal conducts best, the ε₂ of the transitions between bands is already over 1 at 0.3 eV, the lowest energy that is looked at, so no onset is given. But it falls under 1 higher up. Counting only energies below 5 eV, it stays there longest from 2.25 eV, and that stretch ends at 2.61 eV. It stays under 1 from the plasmon up to 1.88 eV, which is a clear window of 0.05 eV, less than the transitions are smeared by.", "At 633 nm, depending on the polarisation, the reflectance runs from 8 to 15%, a contrast of 7 points.", "Between 0.5 and 5 eV, a small sphere of it in water absorbs with its most prominent peak at 1.53 eV, where its cross-section for each volume is 75 μm² per μm³ and ε is −3.2 + 1.6i for the polarisation that absorbs most. The sphere's plasmon needs ε₁ near −3.5 and a small ε₂.", "From 6.97 eV to 7.19 eV, ε₁ is negative for one polarisation and positive for another, and that is the widest of several such stretches. But to count as hyperbolic it has to be larger in size than ε₂ in both, and no such range is 0.05 eV wide. Within that stretch it comes nearest at 7.12 eV, where ε is −0.25 + 6.2i along b and 0.49 + 7.6i nearly perpendicular to the ab plane."]}, "run_times": {"this_property": ["r²SCAN+rVV10 single point with independent-particle optics (11 atoms, 240 k-points, 184 bands, k·p interpolation between the k-points): 78 s on 16 vCPUs (AMD EPYC)."]}}